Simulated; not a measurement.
{"formula": "GaRuSbO6", "space_group": "P4_2nm", "property": "band gap", "method": {"name": "HSE06, without phonons or spin–orbit coupling", "program": "dft", "known_error": "In our one test on a magnet of a 4d or 5d metal HSE06's gap was about 2 eV wider than the measured one, and in 44 magnetic insulators of 3d metals it missed by 0.7 eV on average."}, "notes": ["Whether the gap is direct is judged in the zone of the magnetic cell, which is twice as large as the crystal's primitive cell and folds its bands.", "Spin–orbit coupling, which is left out, may change this gap.", "The remaining notes are on the crystal's structure and ground state.", "The magnetic orders were compared without spin–orbit coupling, which is strong on Ru, and can change which is lowest.", "r²SCAN can choose the wrong magnetic order, or give one to a crystal that really has none."], "values": {"band_gap_eV": 2.33, "gap_type": "indirect", "least_direct_gap_eV": 2.44, "band_gap_with_spin_orbit_eV": null}, "structure": {"cell": {"a": 4.57, "c": 9.261}, "sites": [["Ga", "2a", 0, 0, 0], ["Ru", "2a", 0, 0, 0.3334], ["Sb", "2a", 0, 0, 0.6668], ["O", "4c", 0.1922, 0.1922, 0.1643], ["O", "4c", 0.1949, 0.1949, 0.4994], ["O", "4c", 0.1956, 0.1956, 0.8336]], "relaxed_in": "r²SCAN", "starting_structure": "a calculated one from the Alexandria database"}, "ground_state": {"method": "r²SCAN", "program": "dft", "energy_above_hull_meV_per_atom": 8, "band_gap_eV": 0.83, "band_gap_with_spin_orbit_eV": 0.82, "magnetic_order": "antiferromagnetic"}, "notes_on_the_results": {"notes": ["HSE06 with spin–orbit coupling isn't set up here for magnets. The change that the coupling makes in r²SCAN would leave a gap of 2.33 eV, but what it does to this partly filled shell there needn't hold in HSE06."]}, "run_times": {"this_property": ["HSE06 single point with band energies (36 atoms, 32 k-points, bands at 4 k-points, spin-polarised): 5.2 min on 32 vCPUs (AMD EPYC)."]}}